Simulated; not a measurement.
{"formula": "LaScO3", "space_group": "Pnma", "property": "point defect", "of": {"defect": "interstitial La"}, "method": {"name": "r²SCAN supercell at one k-point, searched from several starting structures in PBEsol, corrected for its size, and set against HSE06's band edges", "program": "VASP 6.6.1, with our DFT code for the band edges and the permittivity, and pydefect 0.10.1 for the correction", "known_error": "This sort of defect wasn't checked systematically, but donors' levels deeper than 0.1 eV were 0.4 eV from measured ones on average, and anion vacancies' 0.6 eV; formation energies were 0.5 eV off for Schottky and Frenkel pairs, nearly all in halides, and a like calculation of neutral oxygen vacancies was 0.8 eV off."}, "notes": ["Charges from +4 to −1 were calculated, in a supercell of 80 atoms whose images lie 11.4 Å apart. There, at one mean-value k-point, away from Γ, VASP relaxed 18 defect structures with PBEsol, and then, with r²SCAN, the best at each charge that the defect held. A relaxation stops, often at its first step in the second functional, once it is predicted to gain under 4 meV more in the first or 8 meV in the second, and that gain is counted. One that runs out of steps may have up to 50 meV left. The size correction (after Kumagai and Oba) uses a static permittivity of 29 to 31 by axis.", "The remaining notes are on the crystal's structure and ground state.", "The gap in r²SCAN is typically 20 to 30% too narrow, by our tests."], "caution": "Some of these results are doubtful; see the notes after them.", "values": {"host_band_gap_eV": 5.85, "stable_charges": [3, 2, 1, -1], "further_charges_may_be_stable": true, "transition_levels": [{"charges": "+3/+2", "above_valence_band_eV": 4.13, "below_conduction_band_eV": 1.72}, {"charges": "+2/+1", "above_valence_band_eV": 4.56, "below_conduction_band_eV": 1.29}, {"charges": "+1/-1", "above_valence_band_eV": 4.69, "below_conduction_band_eV": 1.16}], "formation_energy_with_fermi_level_at_valence_band_top_eV": {"+4": -4.9, "+3": -5.24, "+2": -1.12, "+1": 3.44, "0": 8.19, "-1": 12.83}, "formation_energy_with_fermi_level_in_mid_gap_eV": 3.53, "growth_for_these_energies": {"favours_the_defect": "most", "chemical_potentials_from_elements_at_0_K_eV": {"La": 0.0}, "in_equilibrium_with": ["elemental La"]}, "opposite_growth": {"chemical_potentials_from_elements_at_0_K_eV": {"La": -7.87}, "in_equilibrium_with": ["O₂ gas at 1000 K and 1 bar", "solid Sc₂O₃ from the Materials Project"], "adds_to_formation_energy_eV": 7.87}, "unpaired_electrons": {"+3": 0, "+2": 1, "+1": 2, "-1": 0}, "capture_of_a_carrier": {"charge_before": 2, "captures": "hole", "zero_phonon_line_eV": 4.13, "relaxation_energy_eV": 0.57, "mean_phonon_energy_meV": 61, "huang_rhys_factor": 9.3, "classical_barrier_to_nonradiative_capture_eV": 5.54, "emission_peak_if_radiative_eV": 3.56, "emission_width_at_300_K_eV": 0.48}}, "structure": {"cell": {"a": 5.796, "b": 8.097, "c": 5.678}, "sites": [["La", "4c", 0.0438, 0.25, 0.4891], ["Sc", "4a", 0, 0, 0], ["O", "4c", 0.4679, 0.25, 0.598], ["O", "8d", 0.2042, 0.5522, 0.7043]], "relaxed_in": "r²SCAN", "starting_structure": "a measured one from the Crystallography Open Database"}, "ground_state": {"method": "r²SCAN", "program": "our DFT code", "energy_above_hull_meV_per_atom": 0, "magnetic_order": "none"}, "notes_on_the_results": {"notes": ["Aligned by the mean electrostatic potential, HSE06's valence-band top lies 0.70 eV below r²SCAN's, and its conduction-band bottom 0.62 eV above r²SCAN's, whose gap is 4.53 eV with the supercell's settings. Unless it is said below, a deep level stays put while those edges move, so its depth changes by that edge's shift.", "The level (+1/−1) takes more than one electron at once, but there the charge 0 lies 0.05 eV higher, so near that a negative U isn't shown.", "At a charge of +3, it has 6 O at 2.20 to 2.49 Å, and one La atom has moved 1.2 Å away from it. At a charge of +2, with one unpaired electron and 78% of the atoms' spin on three La, it has 6 O at 2.25 to 2.51 Å, and one La atom has moved 1.2 Å away from it. At a charge of +1, with two unpaired electrons and 52% of the atoms' spin on two La, it has 6 O at 2.25 to 2.55 Å and 1 La at 2.71 Å, and one La atom has moved 1.3 Å away from it. At a charge of −1, it has 5 O at 2.33 to 2.51 Å, 1 La at 2.58 Å and 1 Sc at 2.81 Å, and one La atom has moved 1.1 Å away from it.", "At a charge of +2 the defect can capture a hole from the valence-band top, which frees 4.13 eV. The atoms then move, by 2.4 amu^½ Å in mass-weighted distance, and give 0.57 eV to phonons, so the emission peaks at 3.56 eV. Of that relaxation, 0.31 eV is the correction for the cell's size, mostly for the ions' polarisation beyond it. The motion and its forces are only those within the cell. By the forces that set off that motion, the phonons' mean energy is 61 meV, and so the Huang–Rhys factor is 9.3. That makes the band 0.44 eV wide at half its height in the cold, and 0.48 eV at 300 K. The two states' parabolas cross 5.5 eV up, which is the classical barrier to capture without light. Any error in HSE06's gap passes into these energies. Stiff modes rule the phonons' mean energy, so the Huang–Rhys factor is a lower bound. The hole is taken from its band's edge, though by this method it first traps itself in this crystal, by 0.35 eV, which would lower the zero-phonon line by as much. In our tests in GaN, this method's emission peaks were 0.15 to 0.9 eV too low.", "Where La has a partly filled d or f shell, its levels are less sure, since r²SCAN misplaces such a shell. Much of the conduction-band bottom lies on La, whose 4f levels r²SCAN misplaces, so the defect's levels are less sure than usual.", "O₂ is taken as no richer than at 1000 K and 1 bar, and all else is at 0 K. With the Fermi level less than 1.75 eV above the valence-band top its energy is below zero, so it would form until it had pushed the Fermi level back.", "At a charge of +4, where it isn't stable, the last carriers may be the band's own, which only so small a cell holds near the defect. The size correction reaches 2.3 eV, so the energy at a charge of +4 and +3 is less sure. Each charge's spin was chosen in PBEsol, at a k-point that splits degenerate levels, so a higher one may be the true one. Only its likeliest places were calculated, so a lower one may have been missed. Only the nearest neighbours are listed, so longer bonds may be left out. HSE06 often makes so wide a gap too narrow, by a few tenths of an eV or, in the widest, by over 2 eV, so levels may lie further from one edge or both than is given, and one just inside the true gap may be missed. The edges' error also passes into the formation energies of charged states, and of those with a shallow or localised carrier."]}, "run_times": {"this_property": ["Our DFT code, r²SCAN single point (20 atoms, 36 k-points): 10 s on 4 vCPUs (AMD EPYC).", "Our DFT code, HSE06 single point with band energies (20 atoms, 24 k-points, bands at 4 k-points): 71 s on 16 vCPUs (AMD EPYC).", "Our DFT code, r²SCAN single point with band energies (20 atoms, 90 k-points, bands at 4 k-points): 12 s on 4 vCPUs (AMD EPYC).", "Our DFT code, r²SCAN DFPT Γ-point phonons, permittivity and Born charges with their ground state (20 atoms, 36 k-points, further k-points of its own for the field's response): 31 s on 16 vCPUs (AMD EPYC).", "pydefect, finite-size charge corrections, 21 runs: 1 to 3 s each on 4 vCPUs (AMD EPYC), summing to 44 s.", "Its runs, timed or not, include those on the perfect crystal, and any on an element, but not those behind its hull of competing phases."]}}